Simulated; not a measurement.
{"formula": "BaCoNiGe2", "space_group": "I-4m2", "property": "magnetocrystalline anisotropy and orbital moments", "method": {"name": "r²SCAN with spin–orbit coupling, in the projected form, by second variation, summed by tetrahedra", "program": "dft", "known_error": "On 20 ferromagnetic metals in our tests, given their measured structures and orders, it had the measured easy direction for 16 and the anisotropy constant within a factor of two for 10, but another order can reverse its sign. r²SCAN has no unique form for spins that can tilt. On 60 random magnets with small cells, in the DFT code but with smearing, older PAW data and coarser k-meshes, the spin–orbit part in its multicollinear form, which we trust less, differed from the projected form's by a median of 21%, and had the other sign for 6. In the projected form, second variation came within 10% of self-consistent runs for 56 of the 58 of those that had both."}, "notes": ["In the calculated order, spins are opposed in all of the Co–Co pairs at 4.14 Å and in none at 5.85 Å. The real crystal's pattern can be another.", "The anisotropy is for 0 K, and includes the dipolar energy. We haven't tested the orbital moments against measurements.", "The remaining notes are on the crystal's structure and ground state.", "r²SCAN puts the magnetic metals Cr, Fe and Co too low in energy beside many of their compounds, so one that has been made can seem unstable, most of all where that element is among its competing phases.", "r²SCAN can give a metal moments that are too large, or that the real one lacks, and can choose the wrong order."], "values": {"anisotropy_constant_MJ_per_m3": 0.087, "anisotropy_energy_meV_per_magnetic_atom": 0.055, "easy_axis": "[110]", "hard_axis": "c", "direction_is_clear_of_the_k_point_error": true, "orbital_moments_μB": {"spins along [110]": {"Co": 0.075}, "spins along [1 −1 0]": {"Co": 0.074}}}, "structure": {"cell": {"a": 4.138, "c": 11.841}, "sites": [["Ba", "2a", 0, 0, 0], ["Co", "2c", 0, 0.5, 0.25], ["Ni", "2d", 0, 0.5, 0.75], ["Ge", "4e", 0, 0, 0.3419]], "relaxed_in": "r²SCAN", "starting_structure": "a calculated one from the Alexandria database"}, "ground_state": {"method": "r²SCAN", "program": "dft", "energy_above_hull_meV_per_atom": 30, "magnetic_order": "antiferromagnetic"}, "notes_on_the_results": {"notes": ["Spin–orbit coupling is added to the collinear state by second variation. In r²SCAN the spin moments within atomic spheres are Co ±1.43 μB.", "The easiest direction is [110]. Spins along [1 −1 0] cost 0.055 meV per magnetic atom more, and along c, the hardest, 0.200. The barrier between the first two is K = 0.087 MJ/m³, to within about 0.005 from the k-points and how they are summed. The order has less symmetry than the crystal, and this is for the domain whose spins are reversed by the shortest step along [1 −1 1] and kept by that along [111].", "In meV per magnetic atom, the energy along [1 −1 0] less that along [110] is made of +0.061 from spin–orbit coupling in second variation with smearing, −0.007 from removing the smearing and +0.001 from the dipolar fields between the atoms (without a sample's shape). Half the change in each element's spin–orbit energy is Ba +0.008, Co +0.029, Ni +0.004, Ge +0.019. That splits what two elements cause together equally between them, and would add up to the first part if second order were exact.", "Orbital moments are means over a site's atoms, projected on orthogonalised (Löwdin) atomic orbitals, in second variation, and positive where parallel to the atom's spin.", "The dipolar part is summed over the spin density of the run without spin–orbit coupling. It leaves out each atom's field on itself, taking an atom to be all the points that lie nearest to it.", "In its projected form, r²SCAN sees the spin density only along the direction that is being tested, so a tilt of the spins away from that direction has no exchange field.", "The finest k-mesh has 2,048 points. The directions' energies are summed on it by tetrahedra, which have no smearing but converge more slowly with the k-mesh. The density, the spin and orbital moments and the elements' shares have a Gaussian smearing of 0.1 eV. The PAW data and the cutoff, of 561 eV, are the defaults of the DFT code."]}, "run_times": {"this_property": ["r²SCAN single point (10 atoms, 256 k-points, spin-polarised): 46 s on 8 vCPUs (Intel Xeon).", "NumPy and SciPy, dipolar sum over the spin density: 5 s on 8 vCPUs (Intel Xeon).", "r²SCAN single point with force-theorem magnetic anisotropy, continued from the converged state, 2 runs (10 atoms, 256 k-points, spin-polarised): 4.7 min and 14 min (2,048-point k-mesh for the non-self-consistent bands) on 8 vCPUs (Intel Xeon).", "Together these used 2.6 vCPU-hours."]}}